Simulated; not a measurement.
{"title": "Selective deposition: Ru(tmm)(CO)₃ [tricarbonyl(trimethylenemethane)ruthenium] on a layer of the inhibitor hexyne [3-hexyne] on bare W(110)", "layer": {"each_molecule_binds_by": "hexyne → C₆H₉* + ½ H₂", "molecules_in_the_full_cell": 5, "molecules_per_nm2": 3.4, "note": "The layer is taken as given here, whether or not it would form and last at a process's temperature."}, "notation": "A star marks what is bound to the surface, and an inhibitor's group is written as its formula in square brackets.", "series": [{"series": "Selective deposition: Ru(tmm)(CO)₃ [tricarbonyl(trimethylenemethane)ruthenium] on a layer of hexyne [3-hexyne] on each surface", "what_changes": "the surface"}, {"series": "Selective deposition: each precursor on a layer of hexyne [3-hexyne] on bare W(110)", "what_changes": "the precursor"}, {"series": "Selective deposition: Ru(tmm)(CO)₃ [tricarbonyl(trimethylenemethane)ruthenium] on a layer of each inhibitor on bare W(110)", "what_changes": "the inhibitor"}], "method": {"slab": "The slab was cut from the bulk crystal, with 4 atomic layers. The lowest 2 are held at the bulk's places. Its pattern was then repeated in a wider cell. Learned potentials proposed the layer's packing. For this record DFT relaxed all but the 42 held atoms of the slab's 159 (W₈₄C₃₀H₄₅), in a periodic cell of 12.94 by 12.94 Å at 118° (1.48 nm²) that is 30 Å high. Those atoms and that height are the full layer's.", "dft": "Plane-wave PAW DFT, with a cutoff of 540 eV (around which the plane waves fade out), a 2×2 mesh of k-points shifted from Γ by 0.5 and 0.5 of a step, Gaussian smearing of 0.2 eV and a dipole correction. Each gas is one molecule in a box, at the same cutoff. Structures were converged on r²SCAN+rVV10's own forces, to 0.05 eV/Å, or at worst 0.1, unless a doubt says otherwise, by our optimiser, in which a learned potential only chooses the next point. Each energy is then a single point with a search for lower electronic states, magnetic ones included. The values in optB88-vdW and rev-vdW-DF2 are such single points on r²SCAN+rVV10's structures, and not those methods' own minima or saddles.", "search": "The structures were proposed by the potential PET-MAD (PET-MAD-S 1.6, learned from r²SCAN without spin), with D3(BJ) added. For binding, the whole precursor was dropped on the layer from up to 32 starts, and the lowest were briefly annealed with the layer. A reaction's own start counts as bound too, unless the potential's way in to it has a hump that would hinder it. A lower start behind such a hump is noted, or listed as a reaction if it binds by over 1.8 eV. Each search's energies count from the lowest, in DFT, of a few forms of the layer alone, among them any lower one that it had itself made. These reactions were searched, unless a note says otherwise: the sort that is fastest on the clean face and up to two others, at the roomiest places that the layer leaves, and the likeliest of a few sorts of attack on the inhibitor. For each, the precursor was lowered into the layer from up to 32 starts, held with its bonds half made, and annealed. The lowest structures were climbed to saddles, or scanned along those bonds. Where the top was low, the precursor was also drawn back out by stages, to look for a higher point on its way in. DFT then converged the best path's top and its products, but didn't follow the path between them. A saddle has a negative curvature in DFT along the reacting bonds, and may have soft unstable motions besides. Where none was reached, the top is a structure that springs held, without the springs' energy, which can lie above or below the true saddle. Where the way in has a top too, the values are for the one whose free energy at 500 K is estimated to be higher, and each rate takes whichever is higher by its own method and temperature. A second learned potential also annealed some of the best structures, and its structure is used where DFT found that clearly lower. A lower pose or path, or another reaction altogether, may exist.", "warnings": "The optimiser's points go through the program's interface for dynamics, which can warn of a trajectory's energy whenever the search jumps to an unrelated structure. A real change of electronic state at a given structure shows against its single point, and is then listed as a doubt.", "states": "All of these are r²SCAN+rVV10's, unless a key names another method. An atom's number is its place in the cell, and a bonded neighbour is any atom within about 1.3 times the sum of the covalent radii, which at a saddle can be a mere contact. Energies count from the surface before the step, with any arriving gas far away. Atoms' moments are Hirshfeld's. The dipole is the whole cell's, and is positive where its positive end is on top. The room above a site is the mean distance to the inhibitors' nearest heavy atom from points 1.5, 3 and 4.5 Å above it, each counted up to 6 Å. Positions are those of the precursor and the atoms that hold it, with the vacuum along +z.", "rates": "Rates are by transition-state theory, from each named method's energies on r²SCAN+rVV10's structures, with a value for each temperature. The spread is the range of the methods' logarithms. rev-vdW-DF2 and optB88-vdW are close kin, so their agreement shows little. Gases are ideal, with their translation, rigid rotation, symmetry number and spin. Estimated vibrations come from a rule of ours, which turns a gas's rigid motions into soft vibrations and is fitted to calculated ones, so their prefactors are only typical ones. On 919 calculated states, most of them outside that fit, it misses the free energy's thermal part by 12% on average (about 13-fold in a rate at 280 °C), and by far more with bulky ligands, so it's shifted to match a like calculated state where there is one. For a bulky precursor that is bonded or reacting on an insulator's layer, that shift instead comes from fits of ours to how tightly its structure is held, made on about 4,000 calculated states. With each face left out in turn, they miss those states' thermal part by 5% on average (about threefold in a rate at 250 °C). They're less sure in the most crowded states, and at a top that is no saddle. On a conductor's layer the same fits are used, and are less sure, since they were made on insulators. They're corrected there by half of their mean miss on the clean face, for that precursor or else for others. Every site is taken to cover 0.2 nm², to match the calculated one, to ignore its neighbours and to trap each molecule that strikes it while it's empty. Desorption follows from that by detailed balance. “At once” marks a constant over kT/h, about 10¹³ s⁻¹, where this theory fails and no spread is given. A reaction's rate is how fast an unreacted site is converted for good, if that were its only reaction. A product can fall back until its by-product leaves, or until a further step uses it up, which is assumed to take a second. Only the time that a site spends unreacted is counted, so a rate can exceed that step's. An H atom that splits off an arriving molecule on a metal is assumed not to return. The rate includes the wait for a molecule, so it can't exceed the collisions, and methods that all reach that limit may still differ on the barrier. Tunnelling, other conformers and a weakly bound molecule's free gliding are left out, so the spread isn't the whole error. These are single steps on an ideal face, and not rates of growth."}, "known_errors": ["This method's transition states missed our check against measurements: r²SCAN+rVV10 put 18 of 19, mostly of small molecules on silicon and metals, lower against the gas than experiments do, and was off by 0.38 eV on average (76% of their mean size, or 3.7 decades in a rate at 250 °C), and rev-vdW-DF2 by 0.30 eV (59%). A second check judged r²SCAN+rVV10's mean errors by pass marks that we fixed beforehand. Its measurements are mostly of small molecules, and its desorptions mostly of weakly bound ones, near 200 K. The 55 free-energy barriers to desorption from metals were 22% off, mostly too high, which passes, but is no better than guessing one value for all (rev-vdW-DF2 was 30% off, mostly too low, and misses). Without Au and Ag r²SCAN+rVV10's error is 32%, which would miss. The 31 on bare oxides and graphite were 18% off, which passes (rev-vdW-DF2 was 29% off, and misses). The 20 prefactors of desorption were 1.5 decades off, mostly too high, which only just passes, but is no better than guessing one value for all. The 16 free-energy barriers to a first reaction on metals were 26% off, mostly too low, which misses (rev-vdW-DF2 was 26% off, mostly too low, and misses). The 14 free-energy barriers to a layer's decomposition on metals were 51% off, mostly too high, which misses, and is no better than guessing one value for all (rev-vdW-DF2 was 50% off, and misses). The worst was four times too high, in a perfect layer that left its fragments no free site, and 3 more layers gave no value. The 10 chances that a precursor reacts at a collision were 4.2 decades off, too high in 8, which misses, and is no better than guessing one value for all (rev-vdW-DF2 was 4.0 decades off, too high in 8, and misses). About half of those references are our estimates from the dose that saturates a face, whereas the calculation is for its best site. The 12 chances that H₂ or CH₄ reacts at a collision with a metal were 1.6 decades off, too high in 12, which passes (rev-vdW-DF2 was 1.0 decades off, too high in 10, and passes). The 43 full layers' densities were 27% off, which misses. On metals the outcome was right for 42 of 43 molecules that react on heating, and 18 of 27 that leave whole, which misses. Another 5 of its slowest cases hadn't ended. No rate was checked for a precursor of Mo, Ru or Hf, on a native oxide, or for any precursor on a layer.", "The layer is one packing in a small periodic cell, on an ideal slab, and a missing molecule repeats in every cell. A real layer has a range of gaps, and boundaries and dirt, and can spread aside to make room. A co-reactant can also change it, as by hydrolysing a silane's remaining ligands. So these numbers don't say whether a real film grows. No barrier in a layer has been checked against a measurement.", "Forty cases on layers were searched again, from another seed and with twice the effort. In r²SCAN+rVV10, 76 bound states moved by 0.06 eV on average (5% of the binding), and three were lower by 0.2 to 0.9 eV. 126 reactions' tops moved by 0.15 eV (13% of their mean distance from the gas's level): 12 were lower by 0.2 to 1.3 eV, and 14 higher by 0.2 to 1.0. So the fastest rate at 250 °C moved over a hundredfold on 17 of 75 faces. Both searches share their potentials and their rules for sites, and can miss the same path.", "Outside the rates, energies are electronic ones, extrapolated to no smearing, with no zero-point, thermal or entropy terms and no spin–orbit coupling. They hold for this slab and coverage, and the slab's size wasn't varied for this case.", "These are calculated steps on ideal slabs, and no forecast of whether or where a film grows, even where the methods agree. A rule that we built on such steps called 22 of 50 published cases of selective deposition rightly (44%), where always saying “no selectivity” gets 25."], "on_the_full_layer": {"the_layer_alone": {"room_above_the_roomiest_site_Å": 2.6, "work_function_eV": 3.53, "dipole_e_Å": 1.24}, "binding": {"value": {"quantity": "adsorption energy of the whole precursor, which is negative where it binds", "eV": {"r²SCAN+rVV10": -0.5, "optB88-vdW": -0.6, "rev-vdW-DF2": -0.41}, "agreement": "The slab's 3 methods with dispersion agree on the sign, and span 0.19 eV, or 38% of r²SCAN+rVV10's value."}, "held_by": "no bond or hydrogen bond, going by distances", "shortest_distances_Å": {"its C to an inhibitor's H": 2.7}, "height_of_its_Ru_above_the_undisturbed_layer's_highest_heavy_atom_Å": 3.3, "bader_charge_of_the_bound_molecule_e": -0.02}, "reactions": [{"sort": "scission of one of its C–H bonds", "equation": "Ru(tmm)(CO)₃ → C₇H₅O₃Ru* + H*, by C–H scission", "outcome": "DFT converged a saddle, which in the learned potential leads from the whole precursor to the products. The top of the way in is no saddle, but a structure with the precursor's bonds to the surface held as at the start of the learned potential's path, which was the highest point on its way in.", "doubts": ["Some of these results are doubtful; see the notes after them."], "values": [{"quantity": "energy of the saddle, from the layer and the gas apart", "eV": {"r²SCAN+rVV10": 2.75, "optB88-vdW": 2.8, "rev-vdW-DF2": 2.87}, "agreement": "The slab's 3 methods with dispersion agree on the sign, and span 0.12 eV, or 4% of r²SCAN+rVV10's value."}, {"quantity": "barrier, from the bound precursor to the saddle", "eV": {"r²SCAN+rVV10": 3.25, "optB88-vdW": 3.4, "rev-vdW-DF2": 3.28}, "agreement": "The slab's 3 methods with dispersion span 0.15 eV, or 5% of r²SCAN+rVV10's value."}, {"quantity": "that top less the same reaction's on the clean face, each from its own reactants apart, in its own cell and at its own best site, which needn't be the same one", "eV": {"r²SCAN+rVV10": 8.53, "optB88-vdW": 7.38, "rev-vdW-DF2": 7.87}, "agreement": "The slab's 3 methods with dispersion agree on the sign, and span 1.15 eV, or 13% of r²SCAN+rVV10's value."}, {"quantity": "reaction energy with all the products on the surface, from the layer and the gas apart", "eV": {"r²SCAN+rVV10": 1.49, "optB88-vdW": 1.61, "rev-vdW-DF2": 1.69}, "agreement": "The slab's 3 methods with dispersion agree on the sign, and span 0.20 eV, or 13% of r²SCAN+rVV10's value."}], "states": [{"state": "the top of the way in", "energy_eV": 2.17, "height_of_its_Ru_above_the_undisturbed_layer's_highest_heavy_atom_Å": 1.2}, {"state": "the reaction's top", "energy_eV": 2.75, "lengths_Å": {"C163–H168": 1.4, "H168–W82": 3.16, "C163–W77": 2.36}, "height_of_its_Ru_above_the_undisturbed_layer's_highest_heavy_atom_Å": 1.0, "bonded_neighbours_Å": {"W77": "H167 2.03, C163 2.36, 10 W at 2.64 to 3.18", "W82": "C163 2.23, C147 2.29, C148 2.33, 10 W at 2.73 to 3.23", "C163": "H167 1.17, H168 1.40, C162 1.48, W82 2.23, W77 2.36, W78 2.60", "H168": "C163 1.40, W78 1.89"}, "bader_charges_e": {"W77": 0.12, "W82": 0.59, "C163": -0.55, "H168": -0.14}, "moments_muB": {"cell": 0.75, "W77": -0.01, "W82": 0.01, "C163": 0.0, "H168": 0.0}, "work_function_eV": 4.23, "dipole_e_Å": 0.67}, {"state": "the products on the surface", "energy_eV": 1.49, "lengths_Å": {"C163–H168": 3.39, "H168–W82": 4.87, "C163–W77": 2.27}, "height_of_its_Ru_above_the_undisturbed_layer's_highest_heavy_atom_Å": 1.0, "bonded_neighbours_Å": {"W77": "H167 1.90, C163 2.27, 10 W at 2.66 to 3.15", "W82": "C163 2.21, C147 2.29, C148 2.33, 10 W at 2.74 to 3.22", "C163": "H167 1.19, C162 1.44, W82 2.21, W77 2.27, W78 2.38", "H168": "W74 1.86, W78 2.01, W79 2.04"}, "bader_charges_e": {"W77": 0.19, "W82": 0.6, "C163": -0.7, "H168": -0.47}, "moments_muB": {"cell": 0.57, "W77": -0.01, "W82": 0.01, "C163": 0.0, "H168": 0.0}, "work_function_eV": 4.15, "dipole_e_Å": 0.73}], "notes_on_the_results": {"doubts": ["The springs bear a force of up to 0.8 eV/Å in the top of the way in, so it may lie some tenths of an eV from a true saddle."]}}, {"sort": "scission of its Ru–CO bond", "equation": "Ru(tmm)(CO)₃ → Ru(tmm)(CO)₂* + CO*", "outcome": "DFT converged a saddle, which in the learned potential leads from the whole precursor to the products.", "doubts": ["Its way in between the inhibitors wasn't followed all the way from the gas, and may have a higher point."], "values": [{"quantity": "energy of the saddle, from the layer and the gas apart", "eV": {"r²SCAN+rVV10": 2.35, "optB88-vdW": 2.21, "rev-vdW-DF2": 2.49}, "agreement": "The slab's 3 methods with dispersion agree on the sign, and span 0.28 eV, or 12% of r²SCAN+rVV10's value."}, {"quantity": "barrier, from the bound precursor to the saddle", "eV": {"r²SCAN+rVV10": 2.85, "optB88-vdW": 2.81, "rev-vdW-DF2": 2.9}, "agreement": "The slab's 3 methods with dispersion span 0.09 eV, or 3% of r²SCAN+rVV10's value."}, {"quantity": "that top less the same reaction's on the clean face, each from its own reactants apart, in its own cell and at its own best site, which needn't be the same one", "eV": {"r²SCAN+rVV10": 8.08, "optB88-vdW": 6.76, "rev-vdW-DF2": 7.41}, "agreement": "The slab's 3 methods with dispersion agree on the sign, and span 1.32 eV, or 16% of r²SCAN+rVV10's value."}, {"quantity": "reaction energy with all the products on the surface, from the layer and the gas apart", "eV": {"r²SCAN+rVV10": -0.08, "optB88-vdW": -0.01, "rev-vdW-DF2": 0.11}, "agreement": "The slab's 3 methods with dispersion disagree on the sign, and span 0.19 eV, about a value near zero."}], "states": [{"state": "the reaction's top", "energy_eV": 2.35, "lengths_Å": {"Ru160–C173": 2.74, "C173–W64": 3.11}, "height_of_its_Ru_above_the_undisturbed_layer's_highest_heavy_atom_Å": 1.3, "bonded_neighbours_Å": {"W64": "C147 2.32, C148 2.40, 10 W at 2.71 to 3.19", "Ru160": "C175 1.88, C171 1.88, C162 2.07, C163 2.15, C161 2.27, C164 2.29", "C173": "O174 1.17"}, "bader_charges_e": {"W64": 0.3, "Ru160": 0.81, "C173": 0.95}, "work_function_eV": 3.83, "dipole_e_Å": 0.99}, {"state": "the products on the surface", "energy_eV": -0.08, "lengths_Å": {"Ru160–C173": 6.1, "C173–W64": 2.02}, "height_of_its_Ru_above_the_undisturbed_layer's_highest_heavy_atom_Å": 2.0, "bonded_neighbours_Å": {"W64": "C173 2.02, C148 2.30, C147 2.34, 10 W at 2.75 to 3.21", "Ru160": "C175 1.88, C171 1.89, C162 2.07, C163 2.15, C164 2.25, C161 2.26, H157 1.94", "C173": "O174 1.26, W64 2.02, W84 2.14, W68 2.31"}, "bader_charges_e": {"W64": 0.67, "Ru160": 0.82, "C173": 0.06}, "work_function_eV": 3.73, "dipole_e_Å": 1.07}], "positions_Å": {"the reaction's top": "W64 2.30 3.83 12.75; W84 2.51 1.12 12.75; Ru160 1.74 2.47 18.13; C161 3.25 3.91 19.03; C162 1.91 4.00 19.52; C163 1.48 2.83 20.24; C164 0.91 4.54 18.66; H165 3.62 4.66 18.35; H166 3.99 3.42 19.65; H167 0.44 2.77 20.56; H168 2.19 2.31 20.86; H169 -0.12 4.51 18.99; H170 1.17 5.33 17.97; C171 2.72 0.91 18.48; O172 3.25 -0.01 18.94; C173 2.23 2.28 15.44; O174 2.31 1.19 15.05; C175 0.08 1.61 17.94; O176 -0.96 1.11 18.00"}}], "not_searched": ["No attack on the inhibitor was searched, since none of the usual sorts suits it and this precursor.", "The clean face's reaction Ru(tmm)(CO)₃ → Ru(CO)₃* + tmm* wasn't searched here."], "rates": {"celsius": [150, 250, 350], "gas_pressure_Pa": 10, "log10_collisions_with_a_site_per_second": [4.2, 4.2, 4.1], "the_whole_molecule": {"vibrations": "estimated", "entropy_of_adsorption_J_per_mol_K_at_250_C_and_1_bar": -184, "desorption": {"log10_rate_constant_per_second": {"r²SCAN+rVV10": [12.9, "at once", "at once"], "rev-vdW-DF2": ["at once", "at once", "at once"], "optB88-vdW": [11.7, 12.9, "at once"]}}, "log10_share_of_sites_taken_if_it_did_not_react": {"r²SCAN+rVV10": [-8.7, -9.6, -10.3], "rev-vdW-DF2": [-9.7, -10.5, -11.0], "optB88-vdW": [-7.5, -8.7, -9.5], "spread": [2.2, 1.8, 1.5]}}, "reactions": [{"equation": "Ru(tmm)(CO)₃ → C₇H₅O₃Ru* + H*, by C–H scission", "note": "By r²SCAN+rVV10 at 250 °C its H could return within a second, so its rate holds only if that H is carried off.", "vibrations": "estimated", "over_its_transition_state_from_the_bound_molecule": {"log10_prefactor_per_second_at_250_C": 10.7, "log10_rate_constant_per_second": {"r²SCAN+rVV10": [-24.9, -18.1, -13.5], "rev-vdW-DF2": [-25.3, -18.4, -13.7], "optB88-vdW": [-26.7, -19.6, -14.7], "spread": [1.8, 1.5, 1.2]}}, "log10_rate_per_site_per_second_if_it_were_the_only_reaction": {"r²SCAN+rVV10": [-33.6, -27.8, -23.8], "rev-vdW-DF2": [-35.0, -28.9, -24.7], "optB88-vdW": [-34.2, -28.2, -24.1], "spread": [1.4, 1.1, 0.9]}}, {"equation": "Ru(tmm)(CO)₃ → Ru(tmm)(CO)₂* + CO*", "vibrations": "estimated", "over_its_transition_state_from_the_bound_molecule": {"log10_prefactor_per_second_at_250_C": 11.3, "arrhenius_activation_energy_eV_at_250_C": {"r²SCAN+rVV10": 2.71, "rev-vdW-DF2": 2.76, "optB88-vdW": 2.67}, "log10_rate_constant_per_second": {"r²SCAN+rVV10": [-20.9, -14.8, -10.6], "rev-vdW-DF2": [-21.5, -15.2, -11.0], "optB88-vdW": [-20.5, -14.4, -10.3], "spread": [1.0, 0.8, 0.7]}}, "log10_reverse_rate_constant_per_second": {"r²SCAN+rVV10": [-16.6, -11.1, -7.4], "rev-vdW-DF2": [-16.0, -10.7, -7.0], "optB88-vdW": [-14.1, -9.1, -5.7], "spread": [2.5, 2.0, 1.7]}, "log10_chance_that_a_colliding_molecule_reacts_before_it_leaves": {"r²SCAN+rVV10": [-33.8, -28.6, -25.0], "rev-vdW-DF2": [-35.5, -29.9, -26.1], "optB88-vdW": [-32.2, -27.3, -23.9], "spread": [3.3, 2.6, 2.2]}, "log10_rate_per_site_per_second_if_it_were_the_only_reaction": {"r²SCAN+rVV10": [-29.6, -24.4, -20.8], "rev-vdW-DF2": [-31.3, -25.7, -21.9], "optB88-vdW": [-28.0, -23.1, -19.7], "spread": [3.3, 2.6, 2.2]}}]}}, "on_the_layer_with_one_molecule_missing": {"the_layer_alone": {"room_above_the_roomiest_site_Å": 3.5, "work_function_eV": 3.66, "dipole_e_Å": 1.14}, "binding": {"value": {"quantity": "adsorption energy of the whole precursor, which is negative where it binds", "eV": {"r²SCAN+rVV10": -1.06, "optB88-vdW": -0.84, "rev-vdW-DF2": -0.76}, "agreement": "The slab's 3 methods with dispersion agree on the sign, and span 0.30 eV, or 28% of r²SCAN+rVV10's value."}, "held_by": "bonding of its C to the face's W and bonding of its H to the face's W", "shortest_distances_Å": {"its C to the face's W": 2.29}, "height_of_its_Ru_above_the_undisturbed_layer's_highest_heavy_atom_Å": 0.4, "bader_charge_of_the_bound_molecule_e": -1.32}, "reactions": [{"sort": "scission of one of its C–H bonds", "equation": "Ru(tmm)(CO)₃ → C₇H₅O₃Ru* + H*, by C–H scission", "outcome": "DFT converged a saddle, which in the learned potential leads from the whole precursor to the products. On the way in between the inhibitors, the potential found no hump that lay above both its own top of the reaction and a level 1.1 eV under the gas.", "values": [{"quantity": "energy of the saddle, from the layer and the gas apart", "eV": {"r²SCAN+rVV10": -0.23, "optB88-vdW": 0.06, "rev-vdW-DF2": 0.05}, "agreement": "The slab's 3 methods with dispersion disagree on the sign, and span 0.29 eV, or 126% of r²SCAN+rVV10's value."}, {"quantity": "barrier, from the bound precursor to the saddle", "eV": {"r²SCAN+rVV10": 0.84, "optB88-vdW": 0.9, "rev-vdW-DF2": 0.8}, "agreement": "The slab's 3 methods with dispersion span 0.10 eV, or 12% of r²SCAN+rVV10's value."}, {"quantity": "that top less the same reaction's on the clean face, each from its own reactants apart, in its own cell and at its own best site, which needn't be the same one", "eV": {"r²SCAN+rVV10": 5.55, "optB88-vdW": 4.64, "rev-vdW-DF2": 5.05}, "agreement": "The slab's 3 methods with dispersion agree on the sign, and span 0.91 eV, or 16% of r²SCAN+rVV10's value."}, {"quantity": "reaction energy with all the products on the surface, from the layer and the gas apart", "eV": {"r²SCAN+rVV10": -1.11, "optB88-vdW": -0.81, "rev-vdW-DF2": -0.8}, "agreement": "The slab's 3 methods with dispersion agree on the sign, and span 0.31 eV, or 28% of r²SCAN+rVV10's value."}], "states": [{"state": "the reaction's top", "energy_eV": -0.23, "lengths_Å": {"C148–H153": 1.47, "H153–W78": 2.73, "C148–W66": 2.19}, "height_of_its_Ru_above_the_undisturbed_layer's_highest_heavy_atom_Å": 0.3, "bonded_neighbours_Å": {"W66": "H152 1.93, C148 2.19, 10 W at 2.64 to 3.22", "W78": "C148 2.28, C149 2.35, C147 2.42, 10 W at 2.71 to 3.16", "C148": "H152 1.18, C147 1.49, W66 2.19, W78 2.28, W82 2.28", "H153": "W82 1.79"}, "bader_charges_e": {"W66": 0.23, "W78": 0.38, "C148": -0.67, "H153": -0.11}, "work_function_eV": 4.69, "dipole_e_Å": 0.29}, {"state": "the products on the surface", "energy_eV": -1.11, "lengths_Å": {"C148–H153": 2.34, "H153–W78": 3.01, "C148–W66": 2.17}, "height_of_its_Ru_above_the_undisturbed_layer's_highest_heavy_atom_Å": 0.2, "bonded_neighbours_Å": {"W66": "H152 1.88, C148 2.17, 10 W at 2.62 to 3.21", "W78": "C148 2.30, C147 2.33, C149 2.35, 10 W at 2.73 to 3.17", "C148": "H152 1.18, C147 1.47, W82 2.12, W66 2.17, W78 2.30", "H153": "W82 1.83, W77 1.87"}, "bader_charges_e": {"W66": 0.24, "W78": 0.4, "C148": -0.73, "H153": -0.4}, "work_function_eV": 4.49, "dipole_e_Å": 0.45}], "positions_Å": {"the reaction's top": "W66 -0.57 8.27 12.60; W78 -3.15 7.11 12.69; W82 -0.52 5.49 12.81; W83 -3.23 9.85 12.63; Ru145 -2.32 8.41 17.08; C146 -3.05 6.53 16.17; C147 -2.64 7.31 15.05; C148 -1.44 7.05 14.20; C149 -3.46 8.47 14.59; H150 -4.09 6.46 16.39; H151 -2.48 5.65 16.39; H152 -0.67 7.90 14.49; H153 -1.54 5.59 14.28; H154 -4.40 8.55 15.12; H155 -2.87 9.46 14.65; C156 -0.71 7.65 17.65; O157 0.21 7.16 18.16; C158 -3.98 8.46 18.03; O159 -4.86 8.34 18.76; C160 -1.78 10.15 17.60; O161 -1.45 11.22 17.86"}}], "not_searched": ["No further reaction was searched, since in the learned potential the precursor reacts freely with the face itself."], "rates": {"celsius": [150, 250, 350], "gas_pressure_Pa": 10, "log10_collisions_with_a_site_per_second": [4.2, 4.2, 4.1], "the_whole_molecule": {"vibrations": "estimated", "entropy_of_adsorption_J_per_mol_K_at_250_C_and_1_bar": -210, "desorption": {"log10_prefactor_per_second_at_250_C": 18.9, "arrhenius_activation_energy_eV_at_250_C": {"r²SCAN+rVV10": 1.09, "rev-vdW-DF2": 0.78, "optB88-vdW": 0.87}, "log10_rate_constant_per_second": {"r²SCAN+rVV10": [5.9, 8.4, 10.1], "rev-vdW-DF2": [9.6, 11.4, 12.6], "optB88-vdW": [8.6, 10.6, 11.9], "spread": [3.7, 3.0, 2.5]}}, "log10_share_of_sites_taken_if_it_did_not_react": {"r²SCAN+rVV10": [-1.7, -4.2, -5.9], "rev-vdW-DF2": [-5.4, -7.2, -8.4], "optB88-vdW": [-4.4, -6.4, -7.8], "spread": [3.7, 3.0, 2.5]}}, "reactions": [{"equation": "Ru(tmm)(CO)₃ → C₇H₅O₃Ru* + H*, by C–H scission", "note": "By r²SCAN+rVV10 at 150 °C its H could return within a second, so its rate holds only if that H is carried off.", "vibrations": "estimated", "over_its_transition_state_from_the_bound_molecule": {"log10_prefactor_per_second_at_250_C": 12.7, "arrhenius_activation_energy_eV_at_250_C": {"r²SCAN+rVV10": 0.71, "rev-vdW-DF2": 0.67, "optB88-vdW": 0.77}, "log10_rate_constant_per_second": {"r²SCAN+rVV10": [4.3, 5.9, 7.0], "rev-vdW-DF2": [4.7, 6.2, 7.3], "optB88-vdW": [3.6, 5.3, 6.5], "spread": [1.1, 0.9, 0.8]}}, "log10_reverse_rate_constant_per_second": {"r²SCAN+rVV10": [2.5, 4.4, 5.7], "rev-vdW-DF2": [2.9, 4.8, 6.0], "optB88-vdW": [2.7, 4.6, 5.9], "spread": [0.4, 0.4, 0.3]}, "log10_chance_that_a_colliding_molecule_reacts_before_it_leaves": {"r²SCAN+rVV10": [-1.6, -2.5, -3.1], "rev-vdW-DF2": [-4.9, -5.1, -5.3], "optB88-vdW": [-5.0, -5.3, -5.4], "spread": [3.4, 2.8, 2.3]}, "log10_rate_per_site_per_second": {"r²SCAN+rVV10": [2.6, 1.6, 1.0], "rev-vdW-DF2": [-0.6, -1.0, -1.2], "optB88-vdW": [-0.8, -1.1, -1.3], "spread": [3.4, 2.7, 2.3]}}]}}, "run_times": ["annealing of the layer with the learned potential PET-MAD and D3(BJ), 2 runs (144 to 159 atoms): 554 to 580 s each on 16 vCPUs (AMD EPYC).", "search for the precursor's poses on the layer with the learned potential PET-MAD and D3(BJ), 2 runs (161 to 176 atoms): 897 to 903 s each on 16 vCPUs (AMD EPYC).", "search for the precursor's reaction in the layer with the learned potential PET-MAD and D3(BJ), 3 runs (161 to 176 atoms): 2,172 to 4,495 s each on 16 vCPUs (AMD EPYC, Intel Xeon).", "r²SCAN+rVV10 relaxation of a molecule in the DFT code, with the learned potential PET-MAD choosing the steps (17 atoms): 42 s on 8 vCPUs (AMD EPYC).", "r²SCAN+rVV10 single point of a molecule in the DFT code, with a search for lower electronic states (17 atoms): 45 s on 8 vCPUs (AMD EPYC).", "r²SCAN+rVV10 relaxation, with the learned potential PET-MAD choosing the steps, 12 runs (144 to 176 atoms): 57 to 975 s each on 16 vCPUs (AMD EPYC, Intel Xeon).", "anneals by molecular dynamics, and relaxations with a learned potential, and not DFT, 7 runs (161 to 176 atoms): 50 to 154 s each on one shared H100.", "r²SCAN+rVV10 single point, with a search for lower electronic states, 11 runs (144 to 176 atoms): 925 to 3,132 s each on 16 vCPUs (AMD EPYC, Intel Xeon).", "r²SCAN+rVV10 search for a saddle in the DFT code, with the learned potential PET-MAD choosing the steps, 5 runs (161 to 176 atoms): 558 to 1,980 s each on 16 vCPUs (AMD EPYC, Intel Xeon).", "r²SCAN+rVV10 held relaxation, with the learned potential PET-MAD choosing the steps (176 atoms): 255 s on 16 vCPUs (AMD EPYC).", "rev-vdW-DF2 single point, with a search for lower electronic states, 9 runs (144 to 176 atoms): 496 to 1,693 s each on 16 vCPUs (AMD EPYC, Intel Xeon).", "optB88-vdW single point, with a search for lower electronic states, 9 runs (144 to 176 atoms): 452 to 1,103 s each on 16 vCPUs (AMD EPYC, Intel Xeon).", "rev-vdW-DF2 single point of a molecule in the DFT code, with a search for lower electronic states (17 atoms): 36 s on 8 vCPUs (AMD EPYC).", "optB88-vdW single point of a molecule in the DFT code, with a search for lower electronic states (17 atoms): 38 s on 8 vCPUs (AMD EPYC).", "rev-vdW-DF2 single point, with a search for lower electronic states, 2 runs (176 atoms): 410 to 901 s each on 32 vCPUs (Intel Xeon).", "optB88-vdW single point, with a search for lower electronic states, 2 runs (176 atoms): 337 to 576 s each on 32 vCPUs (AMD EPYC, Intel Xeon)."]}